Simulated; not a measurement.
{"material": "Ru(0001) on Pd₂Si(0001) (Fe₂P structure)", "family": "metal films on silicides and a germanide", "design": {"metal": "Ru(0001)", "substrate": "Pd2Si(0001)"}, "interface": "Ru(0001) on Pd₂Si(0001) (Fe₂P structure)", "metal_structure": "hcp", "model": "A clean film on a clean face, at 0 K. It is strained to a common cell with at least six of its atoms to a layer, and never to a smaller one or a multiple of that, even where the two lattices match, so it usually meets the face at many different sites. The work of adhesion is the work to part them, or twice the metal's surface energy if that is less. The contact angle follows from it by the Young–Dupré equation.", "method": "r²SCAN+rVV10 with PAW at 450 eV, in the DFT code. The learned potential PET-MAD searched for the face's reconstruction and the film's placing, and DFT relaxed the lowest that it found, with the ceramic's lower half held and the film's outer layers rigid. There is no dipole correction. Each material's crystal and surface energy, and an insulator's band edges, were calculated once beforehand, and aren't among this design's timed runs.", "check_against_measurements": {"summary": "No measurement of wetting was found for these crystals, so the values are unchecked. On insulating oxides and halides, the same method's changes were 0.73 J/m² off, against 0.84 for predicting none.", "properties": {}}, "known_limit": "The work to part is the strained film's, while the metal's surface energy is the unstrained one. The contact angle, the cap on the work of adhesion and any interface energy therefore mix the two, and may be biased where the strain changes the film's area by over 5%, as it does in this cell. The size of that bias wasn't calculated.", "work_of_adhesion_J_per_m2": 3.67, "work_to_part_J_per_m2": 3.67, "work_to_part_before_sides_relax_J_per_m2": 3.94, "work_to_part_by_PET_MAD_J_per_m2": 2.98, "contact_angle_degrees": 82, "metal_surface_energy_J_per_m2": 3.24, "ceramic_surface_energy_mean_of_both_faces_J_per_m2": 1.91, "first_layer_above_highest_ceramic_atom_angstrom": 1.9, "first_layer_to_nearest_ceramic_atom": {"Ru–Pd": {"least_angstrom": 2.5, "mean_angstrom": 2.71}, "Ru–Si": {"least_angstrom": 2.26, "mean_angstrom": 3.09}}, "in_the_top_angstrom_of_a_cell_of_the_bare_face": "1 Si and 3 Pd", "area_angstrom2": 108.4, "film_principal_strains": [0.0377, 0.0377], "angle_as_laid_between_film_shortest_in_plane_bond_and_face_shortest_repeat_degrees": 30.0, "k_mesh": [3, 3, 1], "crystals": ["Pd₂Si is indexed in P-62m, with a = 6.460 Å, c = 3.479 Å, as DFT relaxed it. It started from the Crystallography Open Database's entry 9017376, which PET-MAD relaxed first."], "structure_relaxed_by_PET_MAD": {"cell_angstrom": [[0.0, -11.189, 0.0], [9.69, -5.595, 0.0], [0.0, 0.0, 28.225]], "elements": ["Pd", "Pd", "Pd", "Pd", "Pd", "Pd", "Pd", "Pd", "Pd", "Si", "Si", "Si", "Si", "Si", "Si", "Pd", "Pd", "Pd", "Pd", "Pd", "Pd", "Pd", "Pd", "Pd", "Si", "Si", "Si", "Pd", "Pd", "Pd", "Pd", "Pd", "Pd", "Pd", "Pd", "Pd", "Si", "Si", "Si", "Si", "Si", "Si", "Pd", "Pd", "Pd", "Pd", "Pd", "Pd", "Pd", "Pd", "Pd", "Si", "Si", "Si", "Pd", "Pd", "Pd", "Pd", "Pd", "Pd", "Pd", "Pd", "Pd", "Si", "Si", "Si", "Si", "Si", "Si", "Pd", "Pd", "Pd", "Pd", "Pd", "Pd", "Pd", "Pd", "Pd", "Si", "Si", "Si", "Ru", "Ru", "Ru", "Ru", "Ru", "Ru", "Ru", "Ru", "Ru", "Ru", "Ru", "Ru", "Ru", "Ru", "Ru", "Ru", "Ru", "Ru", "Ru", "Ru", "Ru", "Ru", "Ru", "Ru", "Ru", "Ru", "Ru", "Ru", "Ru", "Ru", "Ru", "Ru", "Ru", "Ru", "Ru", "Ru", "Ru", "Ru", "Ru", "Ru", "Ru", "Ru", "Ru", "Ru", "Ru", "Ru", "Ru", "Ru", "Ru", "Ru", "Ru", "Ru", "Ru", "Ru", "Ru", "Ru", "Ru", "Ru", "Ru", "Ru", "Ru", "Ru", "Ru", "Ru"], "positions_angstrom": [[4.684, -11.189, 5.5], [1.454, -5.594, 5.5], [7.914, -5.594, 5.5], [0.887, -9.653, 5.502], [7.347, -9.653, 5.502], [4.117, -4.058, 5.502], [4.117, -7.134, 5.5], [0.887, -1.539, 5.5], [7.347, -12.729, 5.5], [9.69, -13.056, 5.772], [6.46, -7.461, 5.772], [3.23, -1.866, 5.772], [3.228, -9.325, 5.774], [9.688, -9.325, 5.774], [6.458, -3.73, 5.774], [2.514, -11.192, 7.216], [8.974, -11.192, 7.216], [5.744, -5.597, 7.216], [1.972, -7.772, 7.216], [8.432, -7.772, 7.216], [5.202, -13.367, 7.216], [5.201, -9.013, 7.217], [1.971, -3.418, 7.217], [8.431, -14.608, 7.217], [6.459, -11.19, 7.144], [3.229, -5.596, 7.144], [9.689, -5.596, 7.144], [4.75, -11.19, 8.963], [1.52, -5.595, 8.963], [7.981, -5.595, 8.963], [0.855, -9.709, 8.963], [7.315, -9.709, 8.963], [4.085, -4.114, 8.963], [4.085, -7.076, 8.963], [0.855, -1.481, 8.963], [7.315, -12.67, 8.963], [0.0, -7.46, 8.963], [6.46, -7.46, 8.963], [3.23, -1.865, 8.963], [3.23, -9.325, 8.963], [0.0, -3.73, 8.963], [6.46, -3.73, 8.963], [2.582, -11.282, 10.788], [8.995, -11.165, 10.735], [5.77, -5.597, 10.645], [1.936, -7.835, 10.706], [8.47, -7.888, 10.771], [5.228, -13.371, 10.731], [5.266, -9.0, 10.749], [1.936, -3.318, 10.73], [8.409, -14.53, 10.713], [6.515, -11.18, 10.767], [3.223, -5.574, 10.668], [0.01, -0.065, 10.717], [4.867, -11.189, 12.545], [1.55, -5.588, 12.367], [7.934, -5.582, 12.309], [0.802, -9.777, 12.42], [7.376, -9.723, 12.655], [4.086, -4.132, 12.368], [4.072, -7.063, 12.361], [0.822, -1.463, 12.597], [7.349, -12.637, 12.569], [0.006, -7.511, 12.534], [6.431, -7.459, 12.553], [3.273, -1.835, 12.616], [3.259, -9.361, 12.45], [9.717, -9.297, 12.808], [6.443, -3.718, 12.536], [2.603, -11.088, 14.111], [9.26, -11.3, 14.177], [5.659, -5.561, 14.162], [1.977, -7.908, 14.06], [8.233, -7.476, 14.182], [5.204, -13.494, 14.152], [5.118, -8.876, 14.152], [2.12, -3.417, 14.136], [8.322, -14.775, 14.141], [6.553, -11.16, 14.515], [3.118, -5.744, 14.209], [9.869, -5.52, 14.515], [13.362, -22.193, 16.412], [10.783, -20.908, 16.461], [8.476, -19.532, 16.548], [15.769, -23.803, 16.395], [13.28, -19.418, 16.425], [10.906, -18.154, 16.288], [8.327, -16.685, 16.336], [15.776, -20.766, 16.39], [13.364, -16.63, 16.464], [10.889, -15.206, 16.292], [8.488, -13.764, 16.496], [15.715, -18.093, 16.479], [13.23, -25.04, 16.406], [10.89, -23.642, 16.435], [8.371, -22.252, 16.551], [15.762, -26.477, 16.479], [14.984, -22.267, 18.45], [12.475, -20.847, 18.462], [10.114, -19.452, 18.485], [7.638, -18.066, 18.482], [14.893, -19.493, 18.504], [12.476, -18.042, 18.447], [10.056, -16.676, 18.39], [7.654, -15.251, 18.465], [14.939, -16.667, 18.508], [12.471, -15.256, 18.438], [10.109, -13.871, 18.462], [7.625, -12.474, 18.537], [14.89, -25.05, 18.493], [12.506, -23.633, 18.459], [10.059, -22.275, 18.518], [7.631, -20.855, 18.553], [13.302, -22.259, 20.597], [10.879, -20.86, 20.597], [8.457, -19.461, 20.597], [15.724, -23.658, 20.597], [13.302, -19.461, 20.597], [10.879, -18.063, 20.597], [8.457, -16.664, 20.597], [15.724, -20.86, 20.597], [13.302, -16.664, 20.597], [10.879, -15.265, 20.597], [8.457, -13.867, 20.597], [15.724, -18.063, 20.597], [13.302, -25.056, 20.597], [10.879, -23.658, 20.597], [8.457, -22.259, 20.597], [15.724, -26.455, 20.597], [14.917, -22.259, 22.725], [12.494, -20.86, 22.725], [10.072, -19.461, 22.725], [7.649, -18.063, 22.725], [14.917, -19.461, 22.725], [12.494, -18.063, 22.725], [10.072, -16.664, 22.725], [7.649, -15.265, 22.725], [14.917, -16.664, 22.725], [12.494, -15.265, 22.725], [10.072, -13.867, 22.725], [7.649, -12.468, 22.725], [14.917, -25.056, 22.725], [12.494, -23.657, 22.725], [10.072, -22.259, 22.725], [7.649, -20.86, 22.725]]}, "structure_relaxed_by_DFT": {"cell_angstrom": [[0.0, -11.189, 0.0], [9.69, -5.595, 0.0], [0.0, 0.0, 28.225]], "elements": ["Pd", "Pd", "Pd", "Pd", "Pd", "Pd", "Pd", "Pd", "Pd", "Si", "Si", "Si", "Si", "Si", "Si", "Pd", "Pd", "Pd", "Pd", "Pd", "Pd", "Pd", "Pd", "Pd", "Si", "Si", "Si", "Pd", "Pd", "Pd", "Pd", "Pd", "Pd", "Pd", "Pd", "Pd", "Si", "Si", "Si", "Si", "Si", "Si", "Pd", "Pd", "Pd", "Pd", "Pd", "Pd", "Pd", "Pd", "Pd", "Si", "Si", "Si", "Pd", "Pd", "Pd", "Pd", "Pd", "Pd", "Pd", "Pd", "Pd", "Si", "Si", "Si", "Si", "Si", "Si", "Pd", "Pd", "Pd", "Pd", "Pd", "Pd", "Pd", "Pd", "Pd", "Si", "Si", "Si", "Ru", "Ru", "Ru", "Ru", "Ru", "Ru", "Ru", "Ru", "Ru", "Ru", "Ru", "Ru", "Ru", "Ru", "Ru", "Ru", "Ru", "Ru", "Ru", "Ru", "Ru", "Ru", "Ru", "Ru", "Ru", "Ru", "Ru", "Ru", "Ru", "Ru", "Ru", "Ru", "Ru", "Ru", "Ru", "Ru", "Ru", "Ru", "Ru", "Ru", "Ru", "Ru", "Ru", "Ru", "Ru", "Ru", "Ru", "Ru", "Ru", "Ru", "Ru", "Ru", "Ru", "Ru", "Ru", "Ru", "Ru", "Ru", "Ru", "Ru", "Ru", "Ru", "Ru", "Ru"], "positions_angstrom": [[4.684, -11.189, 5.5], [1.454, -5.594, 5.5], [7.914, -5.594, 5.5], [0.887, -9.653, 5.502], [7.347, -9.653, 5.502], [4.117, -4.058, 5.502], [4.117, -7.134, 5.5], [0.887, -1.539, 5.5], [7.347, -12.729, 5.5], [9.69, -13.056, 5.772], [6.46, -7.461, 5.772], [3.23, -1.866, 5.772], [3.228, -9.325, 5.774], [9.688, -9.325, 5.774], [6.458, -3.73, 5.774], [2.514, -11.192, 7.216], [8.974, -11.192, 7.216], [5.744, -5.597, 7.216], [1.972, -7.772, 7.216], [8.432, -7.772, 7.216], [5.202, -13.367, 7.216], [5.201, -9.013, 7.217], [1.971, -3.418, 7.217], [8.431, -14.608, 7.217], [6.459, -11.19, 7.144], [3.229, -5.596, 7.144], [9.689, -5.596, 7.144], [4.75, -11.19, 8.963], [1.52, -5.595, 8.963], [7.981, -5.595, 8.963], [0.855, -9.709, 8.963], [7.315, -9.709, 8.963], [4.085, -4.114, 8.963], [4.085, -7.076, 8.963], [0.855, -1.481, 8.963], [7.315, -12.67, 8.963], [0.0, -7.46, 8.963], [6.46, -7.46, 8.963], [3.23, -1.865, 8.963], [3.23, -9.325, 8.963], [0.0, -3.73, 8.963], [6.46, -3.73, 8.963], [2.593, -11.274, 10.73], [8.991, -11.163, 10.714], [5.773, -5.603, 10.649], [1.962, -7.837, 10.666], [8.425, -7.848, 10.736], [5.216, -13.39, 10.725], [5.237, -8.981, 10.724], [1.956, -3.344, 10.705], [8.393, -14.536, 10.703], [6.488, -11.183, 10.732], [3.248, -5.578, 10.652], [-0.017, -0.048, 10.693], [4.85, -11.182, 12.487], [1.556, -5.615, 12.316], [7.933, -5.564, 12.337], [0.829, -9.783, 12.34], [7.337, -9.715, 12.553], [4.075, -4.148, 12.376], [4.052, -7.054, 12.364], [0.826, -1.451, 12.481], [7.324, -12.628, 12.518], [-0.009, -7.508, 12.438], [6.42, -7.438, 12.523], [3.255, -1.845, 12.521], [3.252, -9.36, 12.406], [9.705, -9.306, 12.526], [6.439, -3.709, 12.553], [2.588, -11.131, 14.025], [9.202, -11.228, 14.043], [5.662, -5.573, 14.113], [1.918, -7.928, 13.991], [8.32, -7.579, 14.062], [5.159, -13.445, 14.078], [5.118, -8.9, 14.074], [2.012, -3.421, 14.037], [8.438, -14.678, 14.038], [6.554, -11.138, 14.43], [3.047, -5.766, 14.195], [9.858, -5.53, 14.419], [13.331, -22.175, 16.349], [10.799, -20.869, 16.37], [8.441, -19.52, 16.438], [15.776, -23.795, 16.297], [13.255, -19.415, 16.321], [10.906, -18.156, 16.216], [8.3, -16.666, 16.23], [15.764, -20.744, 16.283], [13.34, -16.625, 16.362], [10.9, -15.173, 16.212], [8.447, -13.76, 16.398], [15.714, -18.07, 16.379], [13.229, -25.024, 16.305], [10.878, -23.626, 16.329], [8.358, -22.24, 16.427], [15.747, -26.458, 16.387], [14.969, -22.251, 18.347], [12.454, -20.822, 18.371], [10.069, -19.438, 18.37], [7.634, -18.056, 18.36], [14.879, -19.473, 18.386], [12.472, -18.031, 18.338], [10.05, -16.649, 18.313], [7.641, -15.238, 18.344], [14.911, -16.651, 18.396], [12.469, -15.245, 18.33], [10.076, -13.852, 18.348], [7.621, -12.45, 18.417], [14.881, -25.026, 18.381], [12.481, -23.632, 18.358], [10.05, -22.252, 18.396], [7.626, -20.849, 18.428], [13.285, -22.243, 20.431], [10.863, -20.844, 20.431], [8.44, -19.446, 20.431], [15.708, -23.642, 20.431], [13.285, -19.446, 20.431], [10.863, -18.047, 20.431], [8.44, -16.648, 20.431], [15.708, -20.844, 20.431], [13.285, -16.648, 20.431], [10.863, -15.25, 20.431], [8.44, -13.851, 20.431], [15.708, -18.047, 20.431], [13.285, -25.04, 20.431], [10.863, -23.642, 20.431], [8.44, -22.243, 20.431], [15.708, -26.439, 20.431], [14.9, -22.243, 22.559], [12.478, -20.844, 22.559], [10.055, -19.446, 22.559], [7.633, -18.047, 22.559], [14.9, -19.446, 22.559], [12.478, -18.047, 22.559], [10.055, -16.648, 22.559], [7.633, -15.25, 22.559], [14.9, -16.648, 22.559], [12.478, -15.25, 22.559], [10.055, -13.851, 22.559], [7.633, -12.452, 22.559], [14.9, -25.04, 22.559], [12.478, -23.642, 22.559], [10.055, -22.243, 22.559], [7.633, -20.844, 22.559]]}, "notes_on_the_results": {"warnings": ["The ceramic's highest atom, from which the height is taken, is one Si that stands 0.26 Å higher than the top of the bare face. It needn't have risen alone."]}, "run_times": ["search of a film's placings with PET-MAD (145 atoms): 132 s on 16 vCPUs (AMD EPYC).", "r²SCAN+rVV10 relaxation of a slab, 5 runs (64 to 145 atoms): 94 to 908 s each on 16 vCPUs (AMD EPYC, Intel Xeon)."]}